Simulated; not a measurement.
{"formula": "BaTiO3", "space_group": "P4mm", "property": "point defect", "of": {"defect": "Cl on O's site", "site": ["O", "1b", 0.5, 0.5, 0.0391]}, "method": {"name": "r²SCAN supercell at one k-point, searched from several starting structures in PBEsol, relaxed in VASP, given its energies by single points in our DFT code, corrected for its size, and set against HSE06's band edges, with VASP's changes of energy in a larger supercell of 130 atoms", "program": "VASP 6.6.1 for the supercells' structures, with our DFT code for their energies, our DFT code for the band edges and the permittivity, and pydefect 0.10.1 for the correction", "known_error": "Twenty donors' levels were 0.15 eV from measured ones on average, but the seven deeper than 0.1 eV were 0.4 off and the worst 1.4; formation energies were 0.5 eV off for Schottky and Frenkel pairs, nearly all in halides, and a like calculation of neutral oxygen vacancies was 0.8 eV off; those tests had no larger supercell. All those tests but the oxygen vacancies' had VASP's energies for the supercells, and not our DFT code's. The cells weren't relaxed again in our DFT code, which would usually change the energies only slightly."}, "notes": ["Only the nearest neighbours are listed, so longer bonds may be left out. An element's sites are numbered in the order in which the structure lists them. In such a compound of Ti, HSE06's gap may be too wide as well as too narrow, and the levels' depths err with it. The edges' error also passes into the formation energies of charged states, and of those with a shallow or localised carrier.", "The remaining notes are on the crystal's structure and ground state.", "The gap in r²SCAN is typically 20 to 30% too narrow, by our tests."], "caution": "Some of these results are doubtful; see the notes after them.", "structure": {"cell": {"a": 3.972, "c": 4.113}, "sites": [["Ba", "1a", 0, 0, 0], ["Ti", "1b", 0.5, 0.5, 0.4819], ["O", "1b", 0.5, 0.5, 0.0391], ["O", "2c", 0.5, 0, 0.5222]], "relaxed_in": "r²SCAN", "starting_structure": "a measured one from the Crystallography Open Database"}, "values": {"host_band_gap_eV": 3.31, "stable_charges": [1, 0], "further_charges_may_be_stable": true, "transition_levels": [{"charges": "+1/0", "above_valence_band_eV": 3.31, "below_conduction_band_eV": 0.0, "kind": "shallow donor"}], "formation_energy_with_fermi_level_at_valence_band_top_eV": {"+1": -1.01, "0": 2.3}, "formation_energy_with_fermi_level_in_mid_gap_eV": 0.64, "growth_for_these_energies": {"favours_the_defect": "most", "chemical_potentials_from_elements_at_0_K_eV": {"Cl": -3.55, "O": -4.84}, "in_equilibrium_with": ["solid BaCl₂ from the Materials Project", "solid TiO from the Materials Project"]}}, "ground_state": {"method": "r²SCAN", "program": "our DFT code", "energy_above_hull_meV_per_atom": 0, "magnetic_order": "none"}, "notes_on_the_results": {"notes": ["By its imaginary polar vibration the perfect crystal would distort at 0 K, and these numbers are for the undistorted form.", "Charges from +1 to −1 were calculated, in a supercell of 60 atoms whose images lie 9.8 Å apart. There, at one mean-value k-point, away from Γ, VASP relaxed 13 defect structures with PBEsol, and then, with r²SCAN, the best at each charge that the defect held. A relaxation stops, often at its first step in the second functional, once it is predicted to gain under 4 meV more in the first or 8 meV in the second, and that gain is counted. One that runs out of steps may have up to 50 meV left. The size correction (after Kumagai and Oba) uses a static permittivity taken as 21 to over 200 by axis. In our DFT code's perturbation theory with r²SCAN a polar vibration is imaginary, at 129i cm⁻¹, so the crystal has no static permittivity of its own, and that vibration is taken as real and very soft. Each of two sites of O had its own search through the charges. The numbers here are for the site O1, on which the defect costs least in r²SCAN, to within 0.05 eV, at a charge of +1.", "Aligned by the mean electrostatic potential, HSE06's valence-band top lies 0.71 eV below r²SCAN's, and its conduction-band bottom 0.42 eV above r²SCAN's, whose gap is 2.18 eV with the supercell's settings. Unless it is said below, a deep level stays put while those edges move, so its depth changes by that edge's shift.", "The formation energies and levels are from single points in our DFT code with r²SCAN, at the same k-point, on the structures that VASP relaxed: the perfect cell's and the defect's at a charge of +1. The elements' energies are our DFT code's too, as the chemical potentials are. The structures, the spins, the orbitals that decide which states count, the band masses and the changes in the larger supercell are VASP's. So are r²SCAN's own gap and band edges above. Any other structure's energy is VASP's, plus the two codes' difference at the nearest of those charges.", "With r²SCAN, VASP also relaxed the states that are stable or nearly so in a larger supercell, of 130 atoms whose images lie 12.6 Å apart, and corrected them likewise. That changed their energies by −0.01 eV at +1. The results include those changes, while the structures and any other state's energy are the first cell's. Counting from the valence-band top, the first cell alone gave (+1/0) shallow, under 0.01 eV from the conduction-band bottom by a hydrogen-like model.", "The level (+1/0) is shallow: no deeper state of its electron was found by a search that began in PBEsol, and a hydrogen-like model with a calculated band mass of 0.67 free-electron masses binds it by under 0.01 eV.", "At a charge of +1, it has 2 Ti at 2.38 Å and 4 Ba at 2.92 Å, where O had 2 Ti at 1.82 to 2.29 Å and 4 Ba at 2.81 Å.", "At a charge of −1 the extra electrons spread widely from each of the search's usual starting structures that settled in PBEsol, whose conduction band lies too low. So two distorted starting structures were relaxed again at a k-point where that band lies 0.15 eV higher. None gave a settled structure with those electrons localised in the gap. A DX centre isn't ruled out.", "The levels on the other site are only for information, and are from r²SCAN's energies in the first supercell, counted from HSE06's valence-band top. On O2 it costs 0.36 eV more in mid-gap, and has (+1/0) shallow, under 0.01 eV from the conduction-band bottom by a hydrogen-like model.", "Cl₂ and O₂ are taken as no richer than at 1000 K and 1 bar, and all else is at 0 K. With the Fermi level less than 1.01 eV above the valence-band top its energy is below zero, so it would form until it had pushed the Fermi level back.", "Another form of this crystal is 2 meV per atom lower, so this one may be unstable to a distortion that this supercell can't hold."]}, "run_times": {"this_property": ["Our DFT code, r²SCAN single point, 3 runs: from 5 s (5 atoms, 128 k-points) to 15 s (60 atoms, 1 k-point) on 4 vCPUs, summing to 31 s.", "Our DFT code, HSE06 single point (5 atoms, 128 k-points): 11 s on 16 vCPUs (AMD EPYC).", "Our DFT code, r²SCAN single point with band energies (5 atoms, 250 k-points, bands at 4 k-points): 5 s on 4 vCPUs (AMD EPYC).", "Our DFT code, r²SCAN DFPT Γ-point phonons, permittivity and Born charges with their ground state (5 atoms, 250 k-points, further k-points of its own for the field's response): 31 s on 4 vCPUs (Intel Xeon).", "pydefect, finite-size charge corrections, 17 runs: 2 to 3 s each on 4 vCPUs, summing to 44 s.", "Its runs, timed or not, include those on the perfect crystal, and any on an element, but not those behind its hull of competing phases."]}}